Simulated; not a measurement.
{"formula": "VCr3Pt12", "space_group": "P4/mmm", "property": "Bader charges", "method": {"name": "r²SCAN, with Bader's analysis of the density", "program": "our DFT code", "known_error": "In our tests on over 100 crystals, our DFT code's and VASP's mean charges of an element differed by 0.01 e in the median, and by about 0.3 e at most, in perchlorates, where our DFT code's match a calculation with all the electrons."}, "notes": ["A Bader charge is not an oxidation state: in a salt it's usually smaller, and in an alloy it also counts how the atoms share the space.", "Our own script averages the atoms' charges, and gives any maximum of the density on a bond between two like atoms of a non-metal or metalloid to those atoms.", "Electrons between the atoms, as in an electride, count as an atom's unless the density has a maximum there.", "The values leave out spin–orbit coupling.", "The remaining notes are on the crystal's structure and ground state.", "r²SCAN can give a metal moments that are too large, or that the real one lacks, and can choose the wrong order."], "structure": {"cell": {"a": 3.894, "c": 15.601}, "sites": [["V", "1a", 0, 0, 0], ["Cr", "1b", 0, 0, 0.5], ["Cr", "2g", 0, 0, 0.2513], ["Pt", "1c", 0.5, 0.5, 0], ["Pt", "1d", 0.5, 0.5, 0.5], ["Pt", "2h", 0.5, 0.5, 0.2491], ["Pt", "4i", 0, 0.5, 0.123], ["Pt", "4i", 0, 0.5, 0.3753]], "relaxed_in": "r²SCAN", "starting_structure": "a calculated one from the Alexandria database"}, "values": {"mean_charges_e": {"V": 1.43, "Cr": 1.18, "Pt": -0.41}, "mean_basin_volumes_Å3": {"V": 9.0, "Cr": 9.5, "Pt": 16.6}}, "ground_state": {"method": "r²SCAN", "program": "our DFT code", "energy_above_hull_meV_per_atom": 0, "magnetic_order": "ferromagnetic"}, "run_times": {"this_property": ["Our DFT code, r²SCAN single point with Bader charges (16 atoms, 864 k-points, spin-polarised): 95 s on 16 vCPUs (AMD EPYC)."]}}